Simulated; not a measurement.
{"formula": "MnCr2Te6", "space_group": "C2/m", "property": "electric field gradients and quadrupole couplings", "method": {"name": "r²SCAN+rVV10", "program": "dft", "known_error": "In our tests on 74 crystals, none a known magnet or with a U, 83 quadrupole couplings lay typically 10% from the measured ones, but small ones can be far off, and in four salts with nearly degenerate d orbitals Fe's Mössbauer splittings were mostly 1.6 to 3 times too large."}, "notes": ["The gradients are for atoms at rest. Vzz is the tensor's principal value of largest size. A coupling is the size of eQVzz/h, for the isotope's tabulated quadrupole moment Q (Stone, IAEA, INDC(NDS)-0833, 2021). A site's number counts its element's sites in the structure's order.", "Spin–orbit coupling is left out, which can move the gradients at and beside Te. In our tests it moved some heavy elements' by next to nothing, and Bi's in Bi₂Se₃ by over half.", "The gradients are those of the magnetic state, whose order, uneven filling of the orbitals or slight distortion can give a site a gradient or an asymmetry that the structure's symmetry forbids. Where it makes a site's atoms differ, the largest is given. An NQR line leaves out the hyperfine field of that order, which would split it.", "The remaining notes are on the crystal's structure and ground state.", "r²SCAN+rVV10 can give a metal moments that are too large, or that the real one lacks, and can choose the wrong order."], "caution": "Some of these results are doubtful; see the notes after them.", "values": {"sites": {"Mn": {"Vzz_1e21_V_per_m2": 0.3, "asymmetry": 0.46, "Vzz_axis": "towards a neighbouring Te", "isotope": "55Mn", "quadrupole_coupling_size_MHz": 2.37, "highest_NQR_line_MHz": 0.685}, "Cr": {"Vzz_1e21_V_per_m2": 0.1, "asymmetry": 0.74, "isotope": "53Cr", "quadrupole_coupling_size_MHz": 0.373, "highest_NQR_line_MHz": 0.202}, "Te1": {"Vzz_1e21_V_per_m2": 15.1, "asymmetry": 0.2}, "Te2": {"Vzz_1e21_V_per_m2": -2.27, "asymmetry": 0.51}, "Te3": {"Vzz_1e21_V_per_m2": -12.9, "asymmetry": 0.05}}}, "structure": {"cell": {"a": 13.903, "b": 3.866, "c": 9.017, "beta": 103.19}, "sites": [["Mn", "2a", 0, 0, 0], ["Cr", "4i", 0.3338, 0, 0.6662], ["Te", "4i", 0.0282, 0, 0.3074], ["Te", "4i", 0.3053, 0, 0.3607], ["Te", "4i", 0.3624, 0, 0.9723]], "relaxed_in": "r²SCAN+rVV10", "starting_structure": "a calculated one from the Alexandria database"}, "ground_state": {"method": "r²SCAN+rVV10", "program": "dft", "energy_above_hull_meV_per_atom": 7, "magnetic_order": "ferromagnetic", "kind_of_order_is_decided_in_this_method": false}, "notes_on_the_results": {"notes": ["At Mn, a coarser mesh of k-points changes the gradient by 10%.", "By Löwdin's projections, Mn's d orbitals hold 5.55 electrons, and dxy + dx²−y² − (dxz + dyz)/2 − dz² is −0.01, with z along the axis of Vzz. These counts move charge from anions to cations, so they compare only between sites with like neighbours, and to about 0.03 electron. A positive imbalance makes Vzz more positive, but uneven p orbitals, which aren't counted, often outweigh it.", "At Cr, Te1, Te2 and Te3, a coarser mesh of k-points may change the gradient by up to a quarter, or by 0.04 × 10²¹ V/m² where it is small.", "The remaining notes are on the crystal's structure and ground state.", "The magnetic order is undecided, since the lowest states are too close to rank with confidence."]}, "run_times": {"this_property": ["r²SCAN+rVV10 single point with electric field gradients, 2 runs (9 atoms, spin-polarised): 2.0 min (960 k-points) and 4.1 min (1,800 k-points) on 16 vCPUs (AMD EPYC).", "r²SCAN+rVV10 single point (9 atoms, 432 k-points, spin-polarised): 90 s on 16 vCPUs (AMD EPYC).", "Together these used 2.0 vCPU-hours."]}}